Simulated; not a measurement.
{"formula": "AgCdAsO4", "space_group": "Fdd2", "property": "effective masses", "method": {"name": "r²SCAN without spin–orbit coupling or phonons, as the bare bands' conductivity masses, averaged over each edge's carriers at 300 K", "program": "The DFT code and BoltzTraP2 26.3.1"}, "notes": ["A carrier's mass is the harmonic mean over directions.", "The distance to the next band is the least at one k-point, among the states within 0.1 eV of the edge.", "Coordinates of k are in the reciprocal axes of the conventional cell.", "The remaining notes are on the crystal's structure and ground state.", "r²SCAN puts Cu's and Ag's filled d levels too high, so such a compound's gap is typically 0.8 to 1.5 eV too narrow, and can close."], "caution": "Some of these results are doubtful; see the notes after them.", "values": {"electron_mass_mₑ": 0.3, "electron_masses_by_direction_mₑ": {"along b": 0.27, "along a": 0.32, "along c": 0.33}, "electron_density_of_states_mass_mₑ": 0.3, "effective_density_of_conduction_states_at_300_K_per_cm3": 4.1e+18, "conduction_bottom_at": "Γ", "distance_to_the_next_conduction_band_eV": 4.01, "hole_mass_mₑ": 4.3, "hole_masses_by_direction_mₑ": {"along b": 2.1, "along a": 5.8, "along c": 17}, "hole_density_of_states_mass_mₑ": 11, "effective_density_of_valence_states_at_300_K_per_cm3": 9.1e+20, "valence_top_at": "near k = (0.59, 0.47, 0.02)", "distance_to_the_next_valence_band_eV": 0.0}, "structure": {"cell": {"a": 6.067, "b": 12.441, "c": 10.112}, "sites": [["Ag", "8a", 0, 0, 0], ["Cd", "8a", 0, 0, 0.3588], ["As", "8a", 0, 0, 0.6712], ["O", "16b", 0.0687, 0.1834, 0.0181], ["O", "16b", 0.1226, 0.3341, 0.8123]], "relaxed_in": "r²SCAN", "starting_structure": "a calculated one, made by putting other elements into a structure from the Materials Project or the Crystallography Open Database and relaxing it with the learned potential PET-OMat"}, "ground_state": {"method": "r²SCAN", "program": "dft", "energy_above_hull_meV_per_atom": 0, "magnetic_order": "none"}, "notes_on_the_results": {"notes": ["The gap of these bands, 0.92 eV, is well under HSE06's with spin–orbit coupling, 2.10, so a light band's mass is probably too light."], "on_the_method": {"known_error": "We have no test on bands as narrow as its holes', whose masses depend strongly on the functional, and whose real carriers often hop as small polarons."}}, "run_times": {"this_property": ["r²SCAN single point with band energies, 2 runs (14 atoms, 108 k-points): 17 s (bands at 1 k-point) and 21 s (bands at 57 k-points) on 4 vCPUs.", "r²SCAN single point with band energies, 5 runs (14 atoms, 108 k-points): from 15 s (bands at 80 k-points) to 27 s (bands at 320 k-points) on 16 vCPUs, summing to 1.8 min.", "BoltzTraP2, band interpolation and Boltzmann transport (14 atoms, 3 bands, 636 irreducible k-points): 28 s on 4 vCPUs (AMD EPYC).", "Together these used 34 vCPU-minutes."]}}